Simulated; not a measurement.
{"formula": "DyCuCd", "space_group": "P-62m", "property": "Raman spectrum", "method": {"name": "harmonic modes at Γ, from force constants by perturbation theory in r²SCAN", "program": "Our DFT code, with our own scripts for the modes and their symmetries", "known_error": "In our tests on 8 metals, half of 23 measured Raman lines were met within 2.1%, but three were 13 to 15% off."}, "notes": ["The lines' areas aren't calculated.", "The k-points can move a metal's low modes far: in our tests a denser mesh raised one by half in one metal, and made a large imaginary one real in another.", "Our tests of these vibrations against measurement had no crystal with a partly filled 4f shell in the core.", "The remaining notes are on the crystal's structure and ground state.", "Dy is calculated as trivalent, with its 4f electrons held in the core, so their moment and levels are left out. Its PAW file is pslibrary's, regenerated with an added f projector that was set by agreement with VASP."], "caution": "Some of these results are doubtful; see the notes after them.", "structure": {"cell": {"a": 7.391, "c": 3.89}, "sites": [["Dy", "3f", 0.412, 0, 0], ["Cu", "1a", 0, 0, 0], ["Cu", "2d", "1/3", "2/3", 0.5], ["Cd", "3g", 0.75, 0, 0.5]], "relaxed_in": "r²SCAN", "starting_structure": "a calculated one from the Materials Project"}, "values": {"lines_allowed_by_symmetry": 10, "strongest_line_cm-1": null, "strongest_line_percent_of_area": null, "strongest_line_efficiency_1e-9_per_cm_per_sr": null, "total_efficiency_1e-9_per_cm_per_sr": null, "lines": [{"frequency_cm-1": 76, "symmetry": "E′", "kinetic_energy_and_motion": "Dy 82%"}, {"frequency_cm-1": 82, "symmetry": "A1′", "kinetic_energy_and_motion": "Dy 78%, Cd 22%"}, {"frequency_cm-1": 83, "symmetry": "E″", "kinetic_energy_and_motion": "Dy 98%"}, {"frequency_cm-1": 92, "symmetry": "E′", "kinetic_energy_and_motion": "Cd 71%, Cu 27%"}, {"frequency_cm-1": 104, "symmetry": "E″", "kinetic_energy_and_motion": "Cd 98%"}, {"frequency_cm-1": 122, "symmetry": "E′", "kinetic_energy_and_motion": "Dy 55%, Cd 39%"}, {"frequency_cm-1": 141, "symmetry": "E′", "kinetic_energy_and_motion": "Cu 91%"}, {"frequency_cm-1": 142, "symmetry": "A1′", "kinetic_energy_and_motion": "Cd 78%, Dy 22%"}, {"frequency_cm-1": 144, "symmetry": "E′", "kinetic_energy_and_motion": "Cu 79%"}, {"frequency_cm-1": 155, "symmetry": "E′", "kinetic_energy_and_motion": "Cu 67%, Cd 32%"}], "optical_modes_by_where_symmetry_allows_them": {"Raman": "2A1′ + 2E″", "infrared": "3A2″", "Raman and infrared": "6E′", "neither Raman nor infrared": "A1″ + 2A2′"}}, "ground_state": {"method": "r²SCAN", "program": "our DFT code", "energy_above_hull_meV_per_atom": 3, "magnetic_order_without_4f_moments": "none"}, "notes_on_the_results": {"notes": ["In r²SCAN the crystal has no gap, so any laser would be in resonance.", "A separate calculation of its harmonic spectrum, by frozen waves, found no imaginary mode at its own wavevectors.", "The remaining notes are on the crystal's structure and ground state.", "In r²SCAN the crystal came out without moments, but a metal with much Dy can have a lower state with weak 5d moments, as the element has. Its formation energy, and any height above the hull, would then be slightly too high."]}, "run_times": {"this_property": ["Our DFT code, r²SCAN DFPT Γ-point phonons with their ground state (9 atoms, 637 k-points): 32 min on 16 vCPUs (Intel Xeon)."]}}